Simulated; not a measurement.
{"formula": "YAuS2", "space_group": "R-3m", "property": "self-trapping of a carrier as a small polaron", "of": {"carrier": "electron"}, "method": {"name": "r²SCAN+rVV10 supercell at one k-point, searched from several distortions in PBEsol, with the carrier's self-interaction avoided by taking its energy from an orbital of the distorted, neutral cell and its forces from a run with a twentieth of it", "program": "VASP 6.6.1, with our DFT code for the permittivities", "known_error": "In 34 cases in oxides and halides, of which only three were free holes, it agreed with measurement on whether a carrier traps itself."}, "notes": ["A starting distortion around a single atom was calculated for Y and Au, and for no other element.", "The values leave out spin–orbit coupling.", "The remaining notes are on the crystal's structure and ground state.", "The gap in r²SCAN+rVV10 is typically 20 to 30% too narrow, by our tests.", "With spin–orbit coupling a gap in r²SCAN+rVV10 is usually too narrow, so it needn't be nearer the real one than the gap without."], "caution": "The crystal's structure or ground state is in some doubt; see the notes after the results.", "values": {"trapping_energy_eV": 0.0}, "structure": {"cell": {"a": 4.06, "c": 22.081}, "sites": [["Y", "3a", 0, 0, 0], ["Au", "3b", 0, 0, 0.5], ["S", "6c", 0, 0, 0.3968]], "relaxed_in": "r²SCAN+rVV10", "starting_structure": "a calculated one from the Alexandria database"}, "ground_state": {"method": "r²SCAN+rVV10", "program": "our DFT code", "energy_above_hull_meV_per_atom": 78, "magnetic_order": "none"}, "notes_on_the_results": {"notes": ["The supercell has 48 atoms, and its images lie 11.2 Å apart. In that cell, at one mean-value k-point, away from Γ, VASP relaxed three starting distortions with PBEsol, in which none bound the electron, and then the likeliest of them with r²SCAN+rVV10. In r²SCAN+rVV10, at that k-point, the undistorted cell's lowest empty orbital is 76% on Y and 19% on Au, counting only what lies within spheres about the atoms, which would miss much of it if it is s-like.", "No self-trapped electron was found. From the likeliest starting structure it spread too far to count as localised in both functionals, even when the forces that it exerts on the atoms were artificially increased. So the trapping energy is given as 0. A large polaron, wider than the cell, isn't ruled out.", "The remaining notes are on the crystal's structure and ground state.", "Another structure of this formula, one built by analogy with a form of YCuS₂, in space group Pnma, lies 37 meV per atom below the crystal."]}, "run_times": {"this_property": ["Our DFT code, r²SCAN single point, 2 runs (4 atoms): 4 s (100 k-points) and 7 s (400 k-points) on 4 vCPUs (AMD EPYC).", "Our DFT code, r²SCAN single point with band energies, 3 runs (4 atoms, 100 k-points): from 5 s (bands at 18 k-points) to 6 s (bands at 38 k-points) on 4 vCPUs (AMD EPYC), summing to 17 s.", "Our DFT code, r²SCAN DFPT Γ-point phonons, permittivity and Born charges with their ground state (4 atoms, 196 k-points, further k-points of its own for the field's response): 47 s on 4 vCPUs (Intel Xeon).", "pydefect, finite-size charge corrections: 2 s on 4 vCPUs (AMD EPYC)."]}}